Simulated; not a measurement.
{"formula": "InSe", "space_group": "C2/m", "property": "lattice thermal conductivity", "of": {"temperature_K": 300}, "method": {"name": "the phonons' Boltzmann equation with three-phonon, four-phonon and isotope scattering, and wave-like tunnelling between branches, on forces from r²SCAN+rVV10", "program": "The DFT code, phono3py 4.13 and FourPhonon 1.3, with our own scripts for the force constants", "known_error": "In our test of r²SCAN+rVV10 near 300 K on 14 crystals of layers or chains, and none of molecules, it was typically a factor of 1.4 from the measured value, and mostly too high."}, "notes": ["The conductivity is a mean over directions, for the perfect lattice as it is at 0 K, whether or not that survives to this temperature.", "The force constants were fitted to the forces in 192 randomly displaced supercells, with Born charges found by perturbation theory with r²SCAN.", "Across weak bonds the value is the least sure: in three layered crystals, other random supercells moved it by 11 to 24%, and the ratio of the best direction to the worst by up to 37%.", "The strongest bonds set the cubic forces' share, which says little of a loosely held atom.", "The carriers' medians are weighted by the heat that each mode carries, and that of the free path needn't be the product of the other two. These medians follow whichever modes still carry the heat, so more scattering can raise them.", "The carriers' speed along a direction is only its part that way, and the figures that name no direction are of the mean.", "Branches are counted from the lowest at each wavevector.", "The phonons' mesh has 3,570 wavevectors, and a listed mode's share of the heat is that of all its equivalent wavevectors together. The modes nearest Γ also stand for the longer waves that the mesh misses, so their shares, and those of the lowest frequencies, depend on the mesh.", "Tunnelling between branches is in the conductivity, and is left out of the shares of the heat and of the medians. Tunnelling isn't calculated again for any figure in grains, with one isotope or without four-phonon scattering.", "The grains' walls are taken to scatter every phonon.", "Wavevectors q are in the reciprocal axes of the conventional cell.", "The remaining notes are on the crystal's structure and ground state.", "The gap in r²SCAN+rVV10 is typically 20 to 30% too narrow, by our tests."], "caution": "The crystal's structure or ground state is in some doubt; see the notes after the results.", "values": {"conductivity_W_per_m_K": 5.1, "conductivity_by_axis_W_per_m_K": {"a": 7.7, "b": 5.8, "c": 2.6}, "principal_conductivities_W_per_m_K": [1.9, 5.8, 7.7], "isotopically_pure_conductivity_W_per_m_K": 5.2, "conductivity_in_100_nm_grains_W_per_m_K": 3.3, "lattice_thermal_diffusivity_mm2_per_s": 3.4, "isochoric_heat_capacity_MJ_per_m3_K": 1.5, "heat_carriers": {"median_free_path_nm": 40, "median_speed_km_per_s": 1.8, "median_lifetime_ps": 22, "percent_of_heat_capacity_that_carries_half_the_heat": 2.1}, "heat_carriers_along_the_best_direction": {"median_speed_km_per_s": 1.6, "median_lifetime_ps": 22, "percent_of_heat_capacity_that_carries_half_the_heat": 1.3}, "heat_carriers_along_the_worst_direction": {"median_speed_km_per_s": 0.97, "median_lifetime_ps": 20, "percent_of_heat_capacity_that_carries_half_the_heat": 0.99}, "frequency_below_which_heat_is_carried_cm-1": {"50%": 38, "90%": 83}, "percent_of_heat_by_frequency_cm-1": {"0 to 20": 17, "20 to 40": 37, "40 to 60": 20, "60 to 80": 15, "80 to 100": 6, "100 to 120": 0, "120 to 140": 2, "over 140": 3}, "percent_of_heat_by_branch": {"1": 22, "2": 25, "3": 27, "4": 12, "5": 8, "6": 3, "7 to 12": 3}, "modes_that_carry_the_most_heat": [{"branch": 3, "at": "q = (1/7, 1/17, 0)", "equivalent_wavevectors": 4, "frequency_cm-1": 22, "speed_km_per_s": 3.7, "lifetime_ps": 110, "percent_of_heat": 2.2}, {"branch": 3, "at": "q = (1/7, 0, −1/15)", "equivalent_wavevectors": 2, "frequency_cm-1": 20, "speed_km_per_s": 4.1, "lifetime_ps": 140, "percent_of_heat": 1.9}, {"branch": 3, "at": "q = (1/7, 0, 0)", "equivalent_wavevectors": 2, "frequency_cm-1": 19, "speed_km_per_s": 4.2, "lifetime_ps": 110, "percent_of_heat": 1.4}, {"branch": 3, "at": "q = (1/7, 1/17, −1/15)", "equivalent_wavevectors": 4, "frequency_cm-1": 27, "speed_km_per_s": 3.7, "lifetime_ps": 70, "percent_of_heat": 1.4}, {"branch": 3, "at": "q = (0, 1/17, 0)", "equivalent_wavevectors": 2, "frequency_cm-1": 17, "speed_km_per_s": 3.5, "lifetime_ps": 110, "percent_of_heat": 1.2}, {"branch": 2, "at": "q = (1/7, 1/17, −1/15)", "equivalent_wavevectors": 4, "frequency_cm-1": 14, "speed_km_per_s": 2.2, "lifetime_ps": 160, "percent_of_heat": 1.1}, {"branch": 3, "at": "q = (0, 1/17, 1/15)", "equivalent_wavevectors": 4, "frequency_cm-1": 21, "speed_km_per_s": 3.5, "lifetime_ps": 58, "percent_of_heat": 1.0}, {"branch": 2, "at": "q = (0, 1/17, 0)", "equivalent_wavevectors": 2, "frequency_cm-1": 10, "speed_km_per_s": 2.1, "lifetime_ps": 240, "percent_of_heat": 0.9}], "heat_capacity_weighted_anharmonic_linewidth_percent_of_frequency": 1.5, "cubic_forces_at_classical_thermal_displacements_percent_of_harmonic": 19, "four_phonon_percent_of_heat_carrying_phonons_scattering": 11, "tunnelling_percent_of_conductivity": 1}, "measured": ["Measured on InSe (γ, R3m): thermal conductivity 1.74 W/(m K) (along c).", "Measured on InSe (R3m): thermal conductivity 8.5 W/(m K) (in the basal plane, 295 K, beam-offset time-domain thermoreflectance).", "Measured on InSe (γ, R3m): thermal conductivity 0.76 W/(m K) (along c).", "Measured on InSe (γ, R3m): thermal conductivity 8.5 W/(m K) (in the basal plane).", "Measured on InSe (γ, R3m): thermal conductivity 10.42 W/(m K) (in the basal plane).", "Measured on InSe (R3m): thermal conductivity 0.76 W/(m K) (along c, 295 K, time-domain thermoreflectance)."], "structure": {"cell": {"a": 11.752, "b": 4.106, "c": 4.711, "beta": 110.35}, "sites": [["In", "4i", 0.1131, 0, 0.4644], ["Se", "4i", 0.3424, 0, 0.8506]], "relaxed_in": "r²SCAN+rVV10", "starting_structure": "a calculated one from the Materials Project"}, "ground_state": {"method": "r²SCAN+rVV10", "program": "dft", "energy_above_hull_meV_per_atom": 14, "magnetic_order": "none"}, "notes_on_the_results": {"notes": ["The direction of the lowest principal value lies along the normal to a and b.", "The conductivity would be 15% higher without four-phonon scattering, and 6% lower in the relaxation-time approximation.", "Our own correction for the longest sound waves, which phono3py's mesh samples poorly, gives 8% of the conductivity.", "A separate calculation of its harmonic spectrum, by frozen waves, found no imaginary mode at its own wavevectors.", "The remaining notes are on the crystal's structure and ground state.", "The crystal lies 14 meV per atom above another structure of this formula, one from the Materials Project in space group R3m."]}, "run_times": {"this_property": ["Drawing of randomly displaced supercells: 1 s on 4 vCPUs (AMD EPYC).", "r²SCAN+rVV10 single point, 68 runs: from 7 s (24 atoms, 16 k-points) to 25 s (32 atoms, 12 k-points) on 16 vCPUs, summing to 12 min.", "r²SCAN+rVV10 single point, 128 runs: from 10 s (16 atoms, 12 k-points) to 29 s (24 atoms, 12 k-points) on 4 vCPUs (AMD EPYC), summing to 39 min.", "r²SCAN DFPT permittivity and Born charges with their ground state (4 atoms, 147 k-points, 784-point k-mesh for the density and further k-points of its own for the field's response): 30 s on 16 vCPUs (AMD EPYC).", "phono3py and FourPhonon, phonon Boltzmann transport with three-phonon scattering and randomly sampled four-phonon processes, after a fit of force constants to given forces (4 atoms, 3,570 three-phonon q-points): 6.4 min on 16 vCPUs (AMD EPYC).", "Together these used 7.8 vCPU-hours."]}}